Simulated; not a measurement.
{"series": "Ions by the loss of OH from ZrCl₃₋ₙ(OH)ₙ, in the gas", "what_changes": "the number of Cl ligands that OH replaces, n", "about": "These values are gathered from the members' own records, and the series may have further members that aren't given here. A pair of members is compared in the methods that have both. The methods disagree on it if two put it in opposite orders, each by more than any stated margin, and it's otherwise too close to tell if one is within that margin. Signs are counted likewise. A percentage is null where the mean size is within the margin. Agreement between methods doesn't show that they're right.", "quantities": [{"quantity": "the threshold at 0 K of dissociative attachment, with the electron on what is lost, in eV", "methods_and_checks": ["A threshold is the least energy that an electron has to bring for the parts at rest, with no barrier or resonance calculated, and a negative one means that the step gives out energy. Single points in PySCF, in a triple-zeta basis with diffuse functions (quadruple zeta for CCSD(T)), on ωB97X-D3(BJ) structures, with a shared spin–orbit shift and, unless the value is vertical, zero-point energy. A member may never have been made. Each ion has the lowest form that any start reached. Other isomers weren't searched for, and may lie lower. Thresholds of attachment aren't checked against measurements."], "members": [{"member": "e⁻ + ZrCl2(OH) → ZrCl2 + OH⁻", "ωB97M-V": 4.0, "PBE0-D3(BJ)": 3.97, "r²SCAN-D4": 3.98, "B2GP-PLYP-D3(BJ)": 3.98, "CCSD(T)": 4.0}, {"member": "e⁻ + ZrCl(OH)2 → ZrCl(OH) + OH⁻", "note": "The singlet of ZrCl(OH) lies too close to its triplet to be sure of its spin.", "ωB97M-V": 4.01, "PBE0-D3(BJ)": 3.96, "r²SCAN-D4": 3.96, "B2GP-PLYP-D3(BJ)": 3.99, "CCSD(T)": 3.99}, {"member": "e⁻ + Zr(OH)3 → Zr(OH)2 + OH⁻", "note": "The methods disagree on the spin of Zr(OH)2: the singlet is lower in ωB97M-V, by up to 0.05 eV. The relaxed Zr(OH)2 is taken as the triplet in every method.", "ωB97M-V": 4.04, "PBE0-D3(BJ)": 3.97, "r²SCAN-D4": 3.97, "B2GP-PLYP-D3(BJ)": 4.01, "CCSD(T)": 4.01}], "agreement": {"margin": 0.05, "all methods": {"on_each_member's_sign": {"agree": 3, "disagree": 0}, "on_each_pair's_order": {"agree": 0, "disagree": 0, "too_close_to_tell": 3}}, "PBE0-D3(BJ) against ωB97M-V": {"on_each_member's_sign": {"agree": 3, "disagree": 0}, "on_each_pair's_order": {"agree": 0, "disagree": 0, "too_close_to_tell": 3}, "mean_difference": -0.05, "mean_absolute_difference_as_percent_of_the_mean_size": 1.2, "mean_absolute_difference_in_changes_between_members_as_percent_of_their_mean_size": null}, "r²SCAN-D4 against ωB97M-V": {"on_each_member's_sign": {"agree": 3, "disagree": 0}, "on_each_pair's_order": {"agree": 0, "disagree": 0, "too_close_to_tell": 3}, "mean_difference": -0.0467, "mean_absolute_difference_as_percent_of_the_mean_size": 1.2, "mean_absolute_difference_in_changes_between_members_as_percent_of_their_mean_size": null}, "B2GP-PLYP-D3(BJ) against ωB97M-V": {"on_each_member's_sign": {"agree": 3, "disagree": 0}, "on_each_pair's_order": {"agree": 0, "disagree": 0, "too_close_to_tell": 3}, "mean_difference": -0.0233, "mean_absolute_difference_as_percent_of_the_mean_size": 0.6, "mean_absolute_difference_in_changes_between_members_as_percent_of_their_mean_size": null}, "CCSD(T) against ωB97M-V": {"on_each_member's_sign": {"agree": 3, "disagree": 0}, "on_each_pair's_order": {"agree": 0, "disagree": 0, "too_close_to_tell": 3}, "mean_difference": -0.0167, "mean_absolute_difference_as_percent_of_the_mean_size": 0.4, "mean_absolute_difference_in_changes_between_members_as_percent_of_their_mean_size": null}}}, {"quantity": "the threshold at 0 K of dissociative ionisation, in eV", "methods_and_checks": ["A threshold is the least energy that an electron has to bring for the parts at rest, with no barrier or resonance calculated, and a negative one means that the step gives out energy. Single points in PySCF, in a triple-zeta basis with diffuse functions (quadruple zeta for CCSD(T)), on ωB97X-D3(BJ) structures, with a shared spin–orbit shift and, unless the value is vertical, zero-point energy. A member may never have been made. Each ion has the lowest form that any start reached. Other isomers weren't searched for, and may lie lower. The check that follows covers only the members that are marked as within it. On 16 measured thresholds of dissociative ionisation (of halomethanes, three hydrides and three carbonyls), ωB97M-V is off by a mean of 0.25 eV (2.1%), which passes the limit of 3% that was set beforehand, as do its trends."], "members": [{"member": "e⁻ + ZrCl2(OH) → ZrCl2⁺ + OH + 2 e⁻", "ωB97M-V": 12.9, "PBE0-D3(BJ)": 12.77, "r²SCAN-D4": 12.79, "B2GP-PLYP-D3(BJ)": 12.95, "CCSD(T)": 13.03}, {"member": "e⁻ + ZrCl(OH)2 → ZrCl(OH)⁺ + OH + 2 e⁻", "ωB97M-V": 12.35, "PBE0-D3(BJ)": 12.23, "r²SCAN-D4": 12.25, "B2GP-PLYP-D3(BJ)": 12.42, "CCSD(T)": 12.49}, {"member": "e⁻ + Zr(OH)3 → Zr(OH)2⁺ + OH + 2 e⁻", "ωB97M-V": 11.79, "PBE0-D3(BJ)": 11.67, "r²SCAN-D4": 11.69, "B2GP-PLYP-D3(BJ)": 11.87, "CCSD(T)": 11.94}], "agreement": {"margin": 0.05, "all methods": {"on_each_member's_sign": {"agree": 3, "disagree": 0}, "on_each_pair's_order": {"agree": 3, "disagree": 0}}, "PBE0-D3(BJ) against ωB97M-V": {"on_each_member's_sign": {"agree": 3, "disagree": 0}, "on_each_pair's_order": {"agree": 3, "disagree": 0}, "mean_difference": -0.123, "mean_absolute_difference_as_percent_of_the_mean_size": 1.0, "mean_absolute_difference_in_changes_between_members_as_percent_of_their_mean_size": 0.9}, "r²SCAN-D4 against ωB97M-V": {"on_each_member's_sign": {"agree": 3, "disagree": 0}, "on_each_pair's_order": {"agree": 3, "disagree": 0}, "mean_difference": -0.103, "mean_absolute_difference_as_percent_of_the_mean_size": 0.8, "mean_absolute_difference_in_changes_between_members_as_percent_of_their_mean_size": 0.9}, "B2GP-PLYP-D3(BJ) against ωB97M-V": {"on_each_member's_sign": {"agree": 3, "disagree": 0}, "on_each_pair's_order": {"agree": 3, "disagree": 0}, "mean_difference": 0.0667, "mean_absolute_difference_as_percent_of_the_mean_size": 0.5, "mean_absolute_difference_in_changes_between_members_as_percent_of_their_mean_size": 2.7}, "CCSD(T) against ωB97M-V": {"on_each_member's_sign": {"agree": 3, "disagree": 0}, "on_each_pair's_order": {"agree": 3, "disagree": 0}, "mean_difference": 0.14, "mean_absolute_difference_as_percent_of_the_mean_size": 1.1, "mean_absolute_difference_in_changes_between_members_as_percent_of_their_mean_size": 1.8}}}, {"quantity": "the threshold at 0 K of dissociative attachment, with the electron on what remains, in eV", "methods_and_checks": ["A threshold is the least energy that an electron has to bring for the parts at rest, with no barrier or resonance calculated, and a negative one means that the step gives out energy. Single points in PySCF, in a triple-zeta basis with diffuse functions (quadruple zeta for CCSD(T)), on ωB97X-D3(BJ) structures, with a shared spin–orbit shift and, unless the value is vertical, zero-point energy. A member may never have been made. Each ion has the lowest form that any start reached. Other isomers weren't searched for, and may lie lower. Thresholds of attachment aren't checked against measurements."], "members": [{"member": "e⁻ + ZrCl2(OH) → ZrCl2⁻ + OH", "ωB97M-V": 4.15, "PBE0-D3(BJ)": 4.28, "r²SCAN-D4": 4.26, "B2GP-PLYP-D3(BJ)": 4.25, "CCSD(T)": 4.19}, {"member": "e⁻ + ZrCl(OH)2 → ZrCl(OH)⁻ + OH", "ωB97M-V": 4.63, "PBE0-D3(BJ)": 4.69, "r²SCAN-D4": 4.73, "B2GP-PLYP-D3(BJ)": 4.7, "CCSD(T)": 4.62}, {"member": "e⁻ + Zr(OH)3 → Zr(OH)2⁻ + OH", "ωB97M-V": 5.09, "PBE0-D3(BJ)": 5.1, "r²SCAN-D4": 5.17, "B2GP-PLYP-D3(BJ)": 5.16, "CCSD(T)": 5.06}], "agreement": {"margin": 0.05, "all methods": {"on_each_member's_sign": {"agree": 3, "disagree": 0}, "on_each_pair's_order": {"agree": 3, "disagree": 0}}, "PBE0-D3(BJ) against ωB97M-V": {"on_each_member's_sign": {"agree": 3, "disagree": 0}, "on_each_pair's_order": {"agree": 3, "disagree": 0}, "mean_difference": 0.0667, "mean_absolute_difference_as_percent_of_the_mean_size": 1.4, "mean_absolute_difference_in_changes_between_members_as_percent_of_their_mean_size": 12.8}, "r²SCAN-D4 against ωB97M-V": {"on_each_member's_sign": {"agree": 3, "disagree": 0}, "on_each_pair's_order": {"agree": 3, "disagree": 0}, "mean_difference": 0.0967, "mean_absolute_difference_as_percent_of_the_mean_size": 2.1, "mean_absolute_difference_in_changes_between_members_as_percent_of_their_mean_size": 3.2}, "B2GP-PLYP-D3(BJ) against ωB97M-V": {"on_each_member's_sign": {"agree": 3, "disagree": 0}, "on_each_pair's_order": {"agree": 3, "disagree": 0}, "mean_difference": 0.08, "mean_absolute_difference_as_percent_of_the_mean_size": 1.7, "mean_absolute_difference_in_changes_between_members_as_percent_of_their_mean_size": 3.2}, "CCSD(T) against ωB97M-V": {"on_each_member's_sign": {"agree": 3, "disagree": 0}, "on_each_pair's_order": {"agree": 3, "disagree": 0}, "mean_difference": 0.0, "mean_absolute_difference_as_percent_of_the_mean_size": 0.6, "mean_absolute_difference_in_changes_between_members_as_percent_of_their_mean_size": 7.4}}}]}